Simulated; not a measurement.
{"material": "amorphous SiO₂/largely crystalline HfO₂ with an oxide layer of 50% Pb and 50% Sr", "family": "dipole layers between amorphous silica and largely crystalline hafnia", "design": {"dopant": "Sr", "codopant": "Pb", "share": 50}, "added_cations_1e14_per_cm2": {"Pb": 3.63, "Sr": 3.63}, "method": "Learned potentials made this structure. NEP89 quenched the two films, and PET-MAD relaxed them, and then, with every mass set to 25 u, melted the middle of the stack at 5000 K, held it at 3200 K for 4.5 ps, cooled it to 1400 K in 9 ps and then to 100 K, and relaxed it. r²SCAN at 500 eV (PAW, Γ point, dipole correction) then relaxed it for up to 12 steps, towards 0.12 eV/Å. Atoms tagged 0 stayed where the potentials put them, and those tagged 2 moved as one body. The undoped stacks' and crystalline oxides' values were calculated beforehand in the DFT code, with the same PAW files. A threshold shift is the vacuum step of a blank, which is the same stack with a layer of HfO₂, less this stack's.", "check_against_measurements": "This method missed its check: for six elements, differences between mean shifts were 0.32 V off, where 0.25 was allowed and predicting no change gives 0.44. That supports a large change's direction, and not its size. The other quantities are unchecked. No measured shift was compared for Pb. Measured with Sr alone, in other stacks: the most negative of five caps of unknown dose (Kirsch et al., Applied Physics Letters, 2008), whose shifts were 0.25 to 0.6 V in size (Sivasubramani et al., VLSI Symposium 2007).", "limits": "There is no silicon channel, gate metal or fixed charge, and the layer was put at the interface by hand. The potentials have no explicit long-range electrostatics. PET-MAD's energies favour large dipoles more than r²SCAN's do, so it probably exaggerates differences between layers. The slab's free faces can set its gap. The melt's height is fixed by an assumed volume for each oxide, which the added thickness mostly repeats.", "note": "This is one small glass. Its step scatters from glass to glass by 0.6 to 1.2 V, depending on the layer, so only the mean of many is a prediction. A state's shares are as the DFT code divides it among the atoms, and another division would give other shares.", "zero_of_the_shifts": "The blank only adds HfO₂ to HfO₂, which should shift nothing, yet its vacuum step lies 0.26 ± 0.05 V from that of the stack with no layer, for an unknown cause. So the zero of these shifts is unsure by about that much, and those from the blank were mostly more negative than the measured ones.", "threshold_shift_of_all_cells_V": {"mean": -1.064, "standard_error": 0.081, "cells": 126, "mean_from_the_stack_with_no_layer": -0.791}, "r2SCAN": {"vacuum_step_hafnia_less_silica_eV": -1.956, "slab_gap_eV": 3.928, "highest_filled_state_shares": {"Si": 0.02, "O": 0.77, "Hf": 0.02, "Sr": 0.01, "Pb": 0.18}, "lowest_empty_state_shares": {"Si": 0.01, "O": 0.44, "Hf": 0.22, "Sr": 0.01, "Pb": 0.31}, "threshold_shift_V": 0.262, "largest_force_left_eV_per_angstrom": 0.35, "dopants": {"Pb": {"effective_coordination_number": 3.48, "oxygen_bond_angstrom": 2.337, "share_of_its_oxygens_on_Si": 0.5, "share_of_its_oxygens_on_Hf": 0.5}, "Sr": {"effective_coordination_number": 5.21, "oxygen_bond_angstrom": 2.574, "share_of_its_oxygens_on_Si": 0.56, "share_of_its_oxygens_on_Hf": 0.5}}, "Si_O_Si_bridges": 44, "oxygens_on_one_Si": 9, "O_O_bonds": 0}, "structure_from_the_learned_potentials": {"cell_angstrom": [10.5, 10.5, 29.0], "elements": "Si O O O O O Si O O O O O Si Si O Si O O O Si O O O Si O Si Si Si O O Si Si O Si Si Si O O O Si Si O Si O O Si O O O O O Si O Si O O O O Si O Si O Si O O O O O O O O O O O O O O O Hf Hf O O O O O Hf Hf Hf Hf O O O O O O O Hf O Hf Hf O Hf O Hf Hf O O O O O Hf O O O O O O Hf O O O Hf O O Hf Hf O Hf O O Hf O Hf Hf O Hf O O O O O O Hf Hf O Sr Sr O O O O Pb Pb Sr O O Sr Pb O Pb", "tags": "1101111100111111100001001000011101100010000010000010101010100010111001111112221212212121112122112122222122211121121221121211111222122122111222111111111111111111", "positions_angstrom": [[6.326, 2.96, 12.574], [3.919, 5.852, 12.502], [5.498, 1.942, 7.595], [5.298, 7.919, 11.805], [3.809, 7.267, 18.325], [3.657, 7.883, 9.691], [2.536, 6.85, 9.198], [10.096, 7.513, 12.236], [8.62, 5.064, 6.495], [3.021, 6.167, 7.802], [2.886, 1.27, 12.033], [7.356, 3.48, 11.336], [4.938, 8.576, 10.383], [6.636, 1.441, 15.133], [5.422, 3.998, 13.35], [0.796, 8.459, 12.834], [6.61, 5.865, 11.489], [2.45, 4.68, 5.592], [6.457, 4.384, 7.824], [3.416, 8.642, 6.056], [3.221, 0.674, 7.235], [8.012, 5.558, 9.233], [1.993, 8.897, 6.852], [6.089, 3.212, 6.773], [9.279, 5.171, 11.425], [8.752, 9.887, 7.117], [2.376, 6.126, 6.287], [6.188, 8.374, 7.607], [5.011, 3.895, 5.769], [3.84, 1.799, 9.71], [2.44, 6.21, 11.99], [4.205, 1.097, 11.114], [9.232, 0.253, 5.818], [7.789, 5.013, 10.779], [10.081, 5.902, 12.613], [0.744, 7.982, 7.379], [3.233, 3.182, 7.588], [9.786, 8.64, 7.29], [1.11, 7.59, 8.912], [7.53, 5.58, 7.611], [8.826, 3.444, 6.396], [0.48, 1.343, 7.435], [0.002, 1.269, 5.876], [3.533, 9.895, 5.026], [2.302, 5.822, 10.421], [3.462, 3.5, 5.988], [7.404, 2.807, 5.925], [4.726, 8.61, 6.99], [8.807, 0.345, 8.437], [3.287, 2.171, 5.082], [2.189, 7.789, 12.309], [3.953, 1.818, 8.137], [0.821, 10.011, 12.295], [2.821, 0.724, 5.629], [1.189, 5.431, 12.743], [9.991, 2.781, 5.469], [5.463, 1.777, 11.84], [9.069, 2.975, 7.938], [5.478, 6.442, 12.524], [6.768, 6.92, 7.189], [9.789, 1.638, 8.496], [0.836, 6.633, 6.449], [1.679, 0.752, 12.998], [7.237, 9.408, 6.943], [4.558, 10.089, 10.741], [10.29, 1.864, 9.99], [9.388, 5.613, 14.039], [3.229, 7.18, 5.375], [1.272, 0.677, 5.115], [0.618, 8.486, 14.414], [7.278, 2.221, 13.743], [6.105, 8.527, 9.232], [9.198, 5.434, 20.165], [6.506, 3.756, 18.198], [8.882, 1.922, 20.236], [10.05, 5.426, 23.925], [1.993, 5.432, 23.964], [7.561, 3.684, 22.156], [2.365, 1.975, 18.534], [0.845, 0.176, 23.545], [2.172, 8.815, 16.641], [10.088, 3.676, 21.968], [1.994, 8.925, 23.964], [6.524, 7.261, 18.215], [4.795, 5.438, 23.906], [10.287, 0.189, 19.829], [3.426, 8.93, 22.43], [10.195, 3.545, 19.833], [2.778, 5.387, 18.3], [1.303, 6.867, 18.665], [4.796, 1.937, 23.908], [1.794, 2.131, 16.627], [10.087, 7.178, 21.968], [4.836, 7.182, 21.947], [0.917, 1.902, 20.017], [3.706, 1.927, 20.293], [8.678, 5.434, 22.452], [3.658, 0.184, 18.299], [8.678, 1.934, 22.452], [0.846, 7.178, 23.547], [7.563, 7.186, 22.157], [6.086, 0.186, 23.54], [4.795, 8.935, 23.904], [2.4, 8.881, 18.686], [0.847, 3.677, 23.547], [2.307, 0.178, 22.146], [4.835, 3.681, 21.951], [6.305, 5.462, 20.003], [9.01, 7.357, 18.259], [3.737, 5.412, 20.221], [6.088, 3.685, 23.539], [1.312, 4.065, 18.79], [3.705, 8.953, 20.305], [7.235, 5.435, 23.969], [1.181, 0.119, 18.334], [2.31, 3.681, 22.149], [10.05, 8.934, 23.924], [7.605, 8.983, 18.686], [7.681, 2.0, 16.3], [1.997, 1.927, 23.964], [6.389, 0.096, 18.168], [6.088, 7.185, 23.536], [9.043, 3.592, 18.182], [2.997, 5.313, 16.304], [5.134, 7.183, 19.828], [7.708, 5.486, 18.429], [6.569, 10.358, 15.046], [3.427, 1.93, 22.432], [7.238, 1.937, 23.974], [7.559, 0.187, 22.158], [5.143, 3.672, 19.809], [7.235, 8.937, 23.97], [3.426, 5.433, 22.432], [5.03, 0.214, 19.807], [2.307, 7.181, 22.145], [8.677, 8.936, 22.45], [8.893, 8.938, 20.313], [8.918, 0.147, 18.322], [7.735, 5.448, 16.39], [4.834, 0.184, 21.951], [10.055, 1.927, 23.92], [10.086, 0.174, 21.965], [10.219, 7.296, 19.84], [7.608, 1.889, 18.391], [6.218, 8.96, 20.131], [2.982, 2.969, 14.686], [5.494, 4.648, 15.779], [5.137, 2.051, 15.449], [6.225, 1.914, 19.934], [5.998, 6.596, 14.048], [2.416, 0.409, 14.397], [1.145, 6.95, 15.963], [0.664, 0.116, 16.021], [9.293, 3.669, 15.633], [0.582, 1.927, 13.232], [3.836, 3.561, 18.262], [4.345, 10.127, 15.892], [9.315, 1.284, 11.799], [0.91, 8.937, 20.114], [7.939, 7.235, 14.978]]}, "structure_after_r2SCAN": {"cell_angstrom": [10.5, 10.5, 29.0], "elements": "Si O O O O O Si O O O O O Si Si O Si O O O Si O O O Si O Si Si Si O O Si Si O Si Si Si O O O Si Si O Si O O Si O O O O O Si O Si O O O O Si O Si O Si O O O O O O O O O O O O O O O Hf Hf O O O O O Hf Hf Hf Hf O O O O O O O Hf O Hf Hf O Hf O Hf Hf O O O O O Hf O O O O O O Hf O O O Hf O O Hf Hf O Hf O O Hf O Hf Hf O Hf O O O O O O Hf Hf O Sr Sr O O O O Pb Pb Sr O O Sr Pb O Pb", "tags": "1101111100111111100001001000011101100010000010000010101010100010111001111112221212212121112122112122222122211121121221121211111222122122111222111111111111111111", "positions_angstrom": [[6.702, 3.017, 12.17], [4.094, 5.452, 12.559], [5.498, 1.942, 7.595], [5.22, 7.437, 11.589], [4.272, 7.184, 17.823], [3.607, 8.112, 9.614], [2.595, 6.942, 9.177], [10.55, 7.369, 11.877], [8.62, 5.064, 6.495], [3.021, 6.167, 7.802], [3.107, 1.399, 12.007], [7.574, 3.509, 10.878], [4.97, 8.477, 10.406], [6.962, 1.424, 14.643], [6.071, 4.266, 12.961], [1.071, 8.366, 12.669], [7.138, 5.976, 11.493], [2.45, 4.68, 5.592], [6.457, 4.384, 7.824], [3.416, 8.642, 6.056], [3.221, 0.674, 7.235], [8.179, 5.666, 9.102], [1.993, 8.897, 6.852], [6.089, 3.212, 6.773], [9.655, 5.039, 11.095], [8.752, 9.887, 7.117], [2.376, 6.126, 6.287], [6.188, 8.374, 7.607], [5.011, 3.895, 5.769], [3.905, 1.537, 9.673], [2.724, 6.067, 12.014], [4.404, 1.025, 11.1], [9.232, 0.253, 5.818], [8.105, 5.055, 10.598], [10.392, 5.783, 12.306], [0.744, 7.982, 7.379], [3.233, 3.182, 7.588], [9.786, 8.64, 7.29], [1.12, 7.58, 8.911], [7.53, 5.58, 7.611], [8.826, 3.444, 6.396], [0.48, 1.343, 7.435], [0.002, 1.269, 5.876], [3.533, 9.895, 5.026], [2.573, 5.914, 10.415], [3.462, 3.5, 5.988], [7.404, 2.807, 5.925], [4.726, 8.61, 6.99], [8.807, 0.345, 8.437], [3.287, 2.171, 5.082], [2.503, 7.582, 12.606], [3.953, 1.818, 8.137], [1.281, 9.833, 11.948], [2.821, 0.724, 5.629], [1.433, 5.208, 12.602], [9.991, 2.781, 5.469], [5.623, 1.922, 11.641], [9.069, 2.975, 7.938], [5.749, 6.028, 12.464], [6.768, 6.92, 7.189], [9.789, 1.638, 8.496], [0.836, 6.633, 6.449], [1.916, 0.616, 12.797], [7.237, 9.408, 6.943], [4.79, 9.968, 11.066], [10.289, 1.821, 10.0], [9.59, 5.579, 13.677], [3.229, 7.18, 5.375], [1.272, 0.677, 5.115], [0.531, 8.551, 14.149], [7.662, 2.218, 13.266], [6.111, 8.54, 9.229], [9.661, 5.362, 19.67], [6.978, 3.679, 17.769], [9.336, 1.844, 19.752], [10.52, 5.354, 23.426], [2.463, 5.36, 23.466], [8.031, 3.612, 21.658], [2.803, 1.922, 18.034], [1.315, 0.104, 23.046], [2.526, 8.677, 16.169], [10.557, 3.604, 21.469], [2.464, 8.854, 23.466], [6.987, 7.185, 17.741], [5.264, 5.366, 23.407], [10.75, 0.118, 19.343], [3.895, 8.859, 21.931], [10.648, 3.467, 19.343], [3.209, 5.321, 17.831], [1.736, 6.778, 18.162], [5.266, 1.865, 23.409], [2.12, 2.171, 16.2], [10.557, 7.106, 21.47], [5.306, 7.111, 21.449], [1.367, 1.831, 19.528], [4.163, 1.855, 19.781], [9.148, 5.362, 21.954], [4.13, 0.089, 17.751], [9.147, 1.862, 21.953], [1.315, 7.107, 23.048], [8.033, 7.114, 21.658], [6.556, 0.114, 23.041], [5.264, 8.863, 23.405], [2.857, 8.812, 18.175], [1.316, 3.606, 23.048], [2.777, 0.106, 21.648], [5.304, 3.609, 21.453], [6.762, 5.399, 19.533], [9.482, 7.302, 17.756], [4.199, 5.344, 19.74], [6.557, 3.613, 23.04], [1.795, 4.003, 18.391], [4.164, 8.883, 19.801], [7.704, 5.364, 23.47], [1.666, 0.065, 17.872], [2.779, 3.609, 21.651], [10.52, 8.862, 23.425], [8.059, 8.912, 18.199], [8.004, 1.948, 15.818], [2.466, 1.855, 23.465], [6.862, 0.024, 17.685], [6.557, 7.114, 23.038], [9.514, 3.488, 17.679], [3.3, 5.218, 15.848], [5.591, 7.116, 19.333], [8.178, 5.41, 17.983], [6.898, 10.355, 14.472], [3.896, 1.858, 21.934], [7.707, 1.865, 23.476], [8.029, 0.115, 21.659], [5.594, 3.598, 19.328], [7.704, 8.865, 23.471], [3.895, 5.361, 21.933], [5.479, 0.135, 19.289], [2.776, 7.109, 21.646], [9.147, 8.864, 21.952], [9.353, 8.865, 19.82], [9.391, 0.078, 17.83], [8.145, 5.34, 15.977], [5.304, 0.112, 21.452], [10.524, 1.856, 23.422], [10.555, 0.102, 21.466], [10.674, 7.231, 19.345], [8.052, 1.812, 17.921], [6.678, 8.893, 19.642], [3.24, 3.05, 14.264], [5.851, 4.553, 15.551], [5.479, 2.083, 14.873], [6.676, 1.829, 19.45], [6.146, 6.576, 13.952], [2.67, 0.202, 14.152], [1.443, 6.864, 15.563], [0.895, 0.074, 15.659], [9.684, 3.566, 15.114], [0.679, 1.617, 13.1], [4.321, 3.515, 17.746], [4.697, 9.889, 15.297], [9.489, 0.803, 11.686], [1.37, 8.859, 19.602], [8.194, 7.189, 14.632]]}, "run_times": ["melt and quench of 2 cells with the learned potential PET-MAD, 64 runs (160 atoms): 3,573 to 6,079 s each on 4 vCPUs (AMD EPYC, Intel Xeon).", "r²SCAN relaxation, 128 runs (160 atoms): 104 to 586 s each on 16 vCPUs (AMD EPYC, Intel Xeon).", "HSE06 single point, 4 runs (160 atoms): 405 to 635 s each on 16 vCPUs (AMD EPYC)."]}